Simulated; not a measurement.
{"material": "amorphous SiO₂/largely crystalline HfO₂ with an oxide layer of 50% Ag and 50% Tl", "family": "dipole layers between amorphous silica and largely crystalline hafnia", "design": {"dopant": "Ag", "codopant": "Tl", "share": 50}, "added_cations_1e14_per_cm2": {"Ag": 3.63, "Tl": 3.63}, "method": "Learned potentials made this structure. NEP89 quenched the two films, and PET-MAD relaxed them, and then, with every mass set to 25 u, melted the middle of the stack at 5000 K, held it at 3200 K for 4.5 ps, cooled it to 1400 K in 9 ps and then to 100 K, and relaxed it. r²SCAN at 500 eV (PAW, Γ point, dipole correction) then relaxed it for up to 12 steps, towards 0.12 eV/Å. Atoms tagged 0 stayed where the potentials put them, and those tagged 2 moved as one body. The undoped stacks' and crystalline oxides' values were calculated beforehand in the DFT code, with the same PAW files. A threshold shift is the vacuum step of a blank, which is the same stack with a layer of HfO₂, less this stack's.", "check_against_measurements": "This method missed its check: for six elements, differences between mean shifts were 0.32 V off, where 0.25 was allowed and predicting no change gives 0.44. That supports a large change's direction, and not its size. The other quantities are unchecked. No measured shift was compared for Ag. No measured shift was compared for Tl.", "limits": "There is no silicon channel, gate metal or fixed charge, and the layer was put at the interface by hand. The potentials have no explicit long-range electrostatics. PET-MAD's energies favour large dipoles more than r²SCAN's do, so it probably exaggerates differences between layers. The slab's free faces can set its gap. The melt's height is fixed by an assumed volume for each oxide, which the added thickness mostly repeats.", "note": "This is one small glass. Its step scatters from glass to glass by 0.6 to 1.2 V, depending on the layer, so only the mean of many is a prediction. A state's shares are as the DFT code divides it among the atoms, and another division would give other shares.", "zero_of_the_shifts": "The blank only adds HfO₂ to HfO₂, which should shift nothing, yet its vacuum step lies 0.26 ± 0.05 V from that of the stack with no layer, for an unknown cause. So the zero of these shifts is unsure by about that much, and those from the blank were mostly more negative than the measured ones.", "threshold_shift_of_all_cells_V": {"mean": -0.949, "standard_error": 0.081, "cells": 123, "mean_from_the_stack_with_no_layer": -0.672}, "r2SCAN": {"vacuum_step_hafnia_less_silica_eV": -0.005, "slab_gap_eV": 2.326, "highest_filled_state_shares": {"Si": 0.0, "O": 0.55, "Hf": 0.02, "Ag": 0.39, "Tl": 0.04}, "lowest_empty_state_shares": {"Si": 0.01, "O": 0.36, "Hf": 0.02, "Ag": 0.39, "Tl": 0.22}, "threshold_shift_V": -1.79, "largest_force_left_eV_per_angstrom": 0.119, "dopants": {"Ag": {"effective_coordination_number": 2.61, "oxygen_bond_angstrom": 2.224, "share_of_its_oxygens_on_Si": 0.12, "share_of_its_oxygens_on_Hf": 0.88}, "Tl": {"effective_coordination_number": 2.84, "oxygen_bond_angstrom": 2.576, "share_of_its_oxygens_on_Si": 0.23, "share_of_its_oxygens_on_Hf": 0.77}}, "Si_O_Si_bridges": 47, "oxygens_on_one_Si": 2, "O_O_bonds": 0}, "structure_from_the_learned_potentials": {"cell_angstrom": [10.5, 10.5, 29.0], "elements": "Si O O Si O O Si O O O O O O O O O O O Si Si O Si O O O O Si Si O O Si O O Si Si O Si O Si Si O O O O Si Si O O O O O O O Si Si O O O Si Si Si O O Si O O O Si O O O Si O O O O Hf O O O O Hf O O O O Hf O O O O O O Hf O Hf O O Hf O O O O Hf Hf Hf Hf Hf O Hf Hf Hf Hf O Hf Hf Hf O Hf O O O O Hf O Hf O O O O O O O O O O Hf O O Hf O Hf O O Ag Ag O O Tl Tl O Tl O Ag Tl Ag", "tags": "001001101000110110010000100110111011001001111000011011011100100101110101111211211112112222121222212212221121211121221122111221112212122211222112111111111111", "positions_angstrom": [[9.808, 4.388, 6.159], [6.827, 3.411, 7.953], [9.799, 6.128, 11.948], [0.954, 9.727, 6.606], [6.502, 7.398, 5.61], [4.92, 6.713, 10.026], [2.978, 4.487, 9.317], [2.878, 5.903, 8.515], [8.718, 7.477, 9.944], [0.759, 0.532, 5.621], [5.803, 4.938, 6.162], [9.678, 7.114, 7.614], [1.121, 8.584, 18.031], [4.444, 0.882, 11.712], [9.866, 4.404, 7.774], [3.033, 8.328, 9.416], [9.762, 1.381, 12.054], [4.779, 7.23, 7.448], [6.358, 0.833, 6.594], [8.786, 0.301, 11.342], [8.28, 4.0, 5.765], [10.03, 7.358, 6.051], [0.396, 3.266, 5.666], [7.738, 0.859, 7.493], [6.384, 4.429, 10.295], [0.888, 8.255, 5.925], [6.811, 3.658, 6.356], [10.153, 6.994, 10.614], [2.472, 9.843, 11.483], [4.859, 0.7, 7.31], [0.086, 4.453, 9.193], [3.206, 7.281, 11.869], [5.915, 2.892, 12.371], [3.263, 0.778, 7.745], [5.826, 3.382, 9.187], [3.306, 4.816, 10.897], [3.914, 7.117, 8.791], [10.159, 9.804, 7.628], [5.886, 1.551, 11.438], [6.037, 6.415, 6.806], [4.265, 3.652, 8.772], [0.089, 3.686, 12.742], [5.942, 1.923, 9.869], [1.553, 3.73, 9.193], [4.212, 6.088, 11.362], [0.844, 1.93, 6.471], [7.196, 6.24, 7.964], [6.655, 10.052, 5.613], [10.175, 5.834, 5.484], [1.888, 1.852, 11.698], [0.402, 5.978, 9.615], [2.39, 1.992, 7.034], [0.782, 8.089, 10.926], [2.957, 0.813, 11.015], [7.415, 8.677, 6.008], [9.054, 9.36, 11.983], [9.571, 3.935, 10.367], [3.109, 0.933, 9.391], [9.21, 0.554, 8.14], [8.287, 7.394, 8.383], [0.58, 2.106, 12.686], [6.299, 2.237, 5.75], [8.869, 8.301, 5.363], [2.373, 8.354, 10.916], [10.222, 1.77, 7.671], [7.949, 4.475, 12.455], [7.187, 0.629, 11.738], [6.43, 4.357, 11.909], [7.6, 8.695, 7.65], [8.995, 0.412, 9.737], [2.43, 9.941, 7.274], [9.489, 4.521, 11.899], [7.962, 8.226, 17.891], [9.454, 2.724, 19.453], [6.221, 7.998, 19.611], [6.24, 9.018, 23.625], [6.223, 9.413, 18.129], [2.722, 5.52, 19.9], [2.742, 9.021, 23.627], [6.239, 5.546, 19.955], [9.733, 7.951, 19.595], [9.706, 9.404, 18.091], [6.482, 2.655, 19.192], [4.486, 6.615, 21.623], [1.287, 3.248, 18.701], [4.264, 5.85, 17.684], [4.485, 2.617, 23.199], [9.738, 6.579, 23.584], [0.988, 9.34, 21.814], [2.738, 3.766, 23.637], [4.752, 0.462, 17.958], [6.236, 1.324, 23.57], [0.447, 0.702, 17.784], [2.739, 10.455, 22.094], [0.981, 1.37, 21.614], [6.24, 10.456, 22.097], [4.484, 1.365, 21.614], [0.942, 5.734, 17.847], [9.74, 10.459, 22.1], [9.74, 9.023, 23.632], [8.349, 5.482, 17.812], [4.489, 9.338, 21.808], [7.989, 1.368, 21.618], [4.49, 7.871, 23.204], [0.74, 1.577, 19.55], [7.944, 1.41, 19.534], [0.986, 2.617, 23.204], [2.748, 4.51, 17.928], [6.233, 3.766, 23.627], [1.077, 7.028, 19.532], [7.94, 6.737, 19.446], [9.952, 4.302, 18.24], [7.991, 7.872, 23.205], [6.295, 0.145, 19.994], [6.237, 5.206, 22.103], [2.737, 5.207, 22.11], [4.459, 6.902, 19.499], [0.847, 1.606, 14.191], [0.989, 7.874, 23.209], [9.736, 1.327, 23.575], [4.34, 8.468, 18.013], [2.654, 0.543, 19.754], [2.543, 0.321, 16.433], [9.738, 5.209, 22.11], [7.992, 6.618, 21.622], [1.239, 1.919, 16.17], [9.717, 0.136, 19.962], [5.88, 9.217, 16.019], [7.989, 4.092, 21.817], [7.993, 9.34, 21.812], [2.468, 3.42, 16.243], [2.739, 6.578, 23.58], [10.02, 3.061, 16.577], [2.734, 1.324, 23.565], [0.988, 4.093, 21.822], [6.242, 6.576, 23.575], [2.798, 9.726, 18.139], [9.906, 9.071, 15.998], [4.484, 4.089, 21.812], [7.987, 2.62, 23.204], [9.736, 3.768, 23.636], [4.739, 1.67, 19.513], [9.782, 5.436, 20.006], [0.984, 6.62, 21.626], [7.829, 8.916, 15.44], [9.812, 6.879, 16.493], [7.965, 0.302, 17.85], [2.769, 8.104, 19.871], [4.685, 0.918, 15.425], [6.22, 4.182, 17.273], [3.947, 3.204, 18.717], [6.939, 8.362, 12.688], [5.394, 5.562, 12.38], [5.185, 7.181, 16.201], [8.269, 1.692, 15.57], [9.983, 9.386, 13.916]]}, "structure_after_r2SCAN": {"cell_angstrom": [10.5, 10.5, 29.0], "elements": "Si O O Si O O Si O O O O O O O O O O O Si Si O Si O O O O Si Si O O Si O O Si Si O Si O Si Si O O O O Si Si O O O O O O O Si Si O O O Si Si Si O O Si O O O Si O O O Si O O O O Hf O O O O Hf O O O O Hf O O O O O O Hf O Hf O O Hf O O O O Hf Hf Hf Hf Hf O Hf Hf Hf Hf O Hf Hf Hf O Hf O O O O Hf O Hf O O O O O O O O O O Hf O O Hf O Hf O O Ag Ag O O Tl Tl O Tl O Ag Tl Ag", "tags": "001001101000110110010000100110111011001001111000011011011100100101110101111211211112112222121222212212221121211121221122111221112212122211222112111111111111", "positions_angstrom": [[9.808, 4.388, 6.159], [6.827, 3.411, 7.953], [9.838, 6.095, 11.952], [0.954, 9.727, 6.606], [6.502, 7.398, 5.61], [4.916, 6.7, 10.019], [2.978, 4.49, 9.321], [2.878, 5.903, 8.515], [8.719, 7.447, 9.937], [0.759, 0.532, 5.621], [5.803, 4.938, 6.162], [9.678, 7.114, 7.614], [1.235, 8.193, 17.722], [4.415, 0.911, 11.685], [9.866, 4.404, 7.774], [3.031, 8.325, 9.413], [9.714, 1.388, 11.966], [4.779, 7.23, 7.448], [6.358, 0.833, 6.594], [8.741, 0.282, 11.314], [8.28, 4.0, 5.765], [10.03, 7.358, 6.051], [0.396, 3.266, 5.666], [7.738, 0.859, 7.493], [6.387, 4.436, 10.296], [0.888, 8.255, 5.925], [6.811, 3.658, 6.356], [10.151, 6.984, 10.629], [2.473, 9.843, 11.469], [4.859, 0.7, 7.31], [0.089, 4.46, 9.195], [3.214, 7.284, 11.868], [5.907, 2.901, 12.361], [3.263, 0.778, 7.745], [5.828, 3.389, 9.193], [3.307, 4.818, 10.896], [3.914, 7.117, 8.791], [10.159, 9.804, 7.628], [5.864, 1.562, 11.435], [6.037, 6.415, 6.806], [4.265, 3.652, 8.772], [0.088, 3.631, 12.741], [5.935, 1.932, 9.864], [1.556, 3.737, 9.17], [4.215, 6.088, 11.368], [0.844, 1.93, 6.471], [7.196, 6.24, 7.964], [6.655, 10.052, 5.613], [10.175, 5.834, 5.484], [1.845, 1.862, 11.582], [0.403, 5.986, 9.606], [2.39, 1.992, 7.034], [0.784, 8.08, 10.935], [2.94, 0.813, 10.992], [7.415, 8.677, 6.008], [8.994, 9.328, 11.897], [9.58, 3.934, 10.362], [3.114, 0.919, 9.371], [9.21, 0.554, 8.14], [8.287, 7.394, 8.383], [0.557, 2.045, 12.611], [6.299, 2.237, 5.75], [8.869, 8.301, 5.363], [2.375, 8.349, 10.92], [10.222, 1.77, 7.671], [7.958, 4.468, 12.446], [7.152, 0.624, 11.718], [6.436, 4.361, 11.914], [7.6, 8.695, 7.65], [8.953, 0.404, 9.709], [2.43, 9.941, 7.274], [9.502, 4.493, 11.907], [8.04, 7.828, 17.567], [9.59, 2.34, 19.156], [6.308, 7.626, 19.298], [6.335, 8.629, 23.284], [6.321, 9.026, 17.81], [2.804, 5.117, 19.556], [2.837, 8.632, 23.286], [6.336, 5.158, 19.592], [9.831, 7.556, 19.265], [9.81, 8.993, 17.77], [6.584, 2.256, 18.806], [4.581, 6.226, 21.282], [1.386, 2.716, 18.122], [4.383, 5.458, 17.347], [4.58, 2.228, 22.858], [9.833, 6.19, 23.243], [1.083, 8.951, 21.473], [2.833, 3.377, 23.295], [4.851, 0.075, 17.614], [6.331, 0.935, 23.229], [0.474, 0.291, 17.46], [2.834, 10.066, 21.752], [1.076, 0.98, 21.273], [6.335, 10.066, 21.756], [4.579, 0.976, 21.272], [1.043, 5.318, 17.533], [9.834, 10.07, 21.759], [9.835, 8.634, 23.29], [8.438, 5.078, 17.473], [4.584, 8.949, 21.467], [8.084, 0.979, 21.276], [4.585, 7.482, 22.862], [0.829, 1.154, 19.211], [8.051, 1.032, 19.196], [1.081, 2.228, 22.863], [2.861, 4.143, 17.575], [6.328, 3.377, 23.285], [1.184, 6.639, 19.2], [8.029, 6.347, 19.112], [10.039, 3.918, 17.927], [8.086, 7.482, 22.863], [6.406, -0.235, 19.648], [6.332, 4.817, 21.762], [2.832, 4.818, 21.768], [4.572, 6.511, 19.163], [0.866, 1.38, 14.025], [1.084, 7.484, 22.868], [9.831, 0.938, 23.233], [4.454, 8.068, 17.651], [2.749, 0.138, 19.416], [2.614, 0.024, 16.169], [9.833, 4.82, 21.769], [8.087, 6.228, 21.28], [1.335, 1.663, 16.003], [9.812, -0.254, 19.634], [6.003, 8.814, 15.664], [8.084, 3.702, 21.476], [8.087, 8.951, 21.47], [2.615, 3.135, 15.84], [2.834, 6.189, 23.239], [10.019, 2.722, 16.246], [2.829, 0.935, 23.224], [1.082, 3.704, 21.481], [6.336, 6.186, 23.233], [2.912, 9.32, 17.816], [10.044, 8.583, 15.729], [4.579, 3.699, 21.47], [8.082, 2.231, 22.862], [9.831, 3.379, 23.295], [4.842, 1.286, 19.172], [9.871, 5.049, 19.668], [1.079, 6.231, 21.285], [7.974, 8.548, 15.167], [9.818, 6.379, 16.058], [8.067, -0.086, 17.512], [2.889, 7.712, 19.531], [4.708, 0.544, 15.123], [6.314, 3.805, 16.922], [4.0, 2.802, 18.408], [6.763, 8.444, 12.623], [5.396, 5.562, 12.384], [5.326, 6.734, 15.787], [8.323, 1.364, 15.255], [10.146, 9.264, 13.726]]}, "run_times": ["melt and quench of 2 cells with the learned potential PET-MAD, 64 runs (156 atoms): 1,989 to 6,281 s each on 4 vCPUs (AMD EPYC, Intel Xeon).", "r²SCAN relaxation, 124 runs (156 atoms): 122 to 889 s each on 16 vCPUs (AMD EPYC, Intel Xeon).", "HSE06 single point, 4 runs (156 atoms): 450 to 810 s each on 16 vCPUs (AMD EPYC, Intel Xeon)."]}